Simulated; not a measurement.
{"formula": "CsUVO6", "space_group": "P2_1/c", "property": "relaxed structure and formation energy", "method": {"name": "r²SCAN", "program": "dft", "known_error": "On compounds of Pa to Cm in our tests, with or without rVV10, it missed over 50 measured formation enthalpies by 0.07 to 0.08 eV per atom and 147 volumes by 2.2% on average. Its competing phases and elements may have used any of our builds. Put on one zero, their energies agreed within 0.13 meV per atom in nine of ten, but about one magnetic run in fifty ended in another state."}, "notes": ["A learned potential took the relaxation's first steps, and DFT finished it. No distortion of lower symmetry was looked for, except any that an order of spins or orbitals brings, so the crystal may be unstable against one.", "The values with spin–orbit coupling rest on a further run, with no atom moved. All the others leave it out. With Pa to Cm we haven't tested the coupling's effect on the formation energy against measurement, and it can differ much between functionals and between programs.", "The hull is built from a list of measured and predicted phases of these elements, in the same method. Most of those were relaxed by a learned potential and then loosely by DFT, which in a few left the potential's cell as it was.", "In our tests the cohesive energies of 22 transition metals missed by 0.4 eV per atom on average, and a compound carries its elements' errors in proportion.", "In our tests the cohesive energies of Th to Cm missed by up to 1 eV per atom.", "A label such as O1 counts that element's sites, in the structure's order.", "The formation energy is relative to bcc Cs, α-U, bcc V and O₂ molecules.", "Uranium has no stable isotope, so this crystal is radioactive.", "Where empty 5f levels set the gap, that in r²SCAN can be far narrower than a hybrid functional's, and we haven't tested it against measurement.", "With spin–orbit coupling a gap in r²SCAN is usually too narrow, so it needn't be nearer the real one than the gap without."], "caution": "Some of these results are doubtful; see the notes after them.", "structure": {"cell": {"a": 7.443, "b": 8.424, "c": 10.529, "beta": 105.81}, "sites": [["Cs", "4e", 0.0378, 0.2306, 0.3641], ["U", "4e", 0.4873, 0.021, 0.1806], ["V", "4e", 0.3963, 0.6481, 0.9439], ["O", "4e", 0.1762, 0.6327, 0.9301], ["O", "4e", 0.2403, 0.0639, 0.1236], ["O", "4e", 0.2667, 0.023, 0.7613], ["O", "4e", 0.4234, 0.7091, 0.7841], ["O", "4e", 0.466, 0.0595, 0.3938], ["O", "4e", 0.4682, 0.6566, 0.5055]], "relaxed_in": "r²SCAN", "before_relaxation": {"source": "a measured one from the Crystallography Open Database", "space_group": "P2_1/c", "cell": {"a": 7.308, "b": 8.437, "c": 10.521, "beta": 106.08}, "sites": [["Cs", "4e", 0.041, 0.2308, 0.3683], ["U", "4e", 0.488, 0.0197, 0.1809], ["V", "4e", 0.3959, 0.6495, 0.944], ["O", "4e", 0.17, 0.6335, 0.9281], ["O", "4e", 0.2396, 0.0631, 0.1254], ["O", "4e", 0.2635, 0.0239, 0.7591], ["O", "4e", 0.425, 0.7111, 0.7861], ["O", "4e", 0.4625, 0.0562, 0.3939], ["O", "4e", 0.4725, 0.6582, 0.5077]]}}, "values": {"formation_energy_eV_per_atom": -2.944, "energy_above_hull_meV_per_atom": 0, "cohesive_energy_eV_per_atom": 6.04, "band_gap_eV": 2.43, "gap_is_direct": true, "least_direct_gap_eV": 2.43, "density_g_per_cm3": 5.42, "volume_Å3_per_atom": 17.64, "magnetic_order": "none", "formation_energy_with_spin_orbit_eV_per_atom": -2.958, "band_gap_with_spin_orbit_eV": 2.06, "least_direct_gap_with_spin_orbit_eV": 2.06, "dimensions_of_bonding": 3, "is_polar": false, "nearest_neighbours_Å": {"V–O": 1.61, "U–O": 1.8, "Cs–O": 3.06}, "neighbours": {"Cs": "10 O at 3.06 to 3.57 Å [1 more O at 3.68 Å]", "U": "7 O (2 at 1.80 to 1.81 and 5 at 2.32 to 2.37 Å, the nearest two 179° apart) [distorted UO₇ pentagonal bipyramid]", "V": "5 O at 1.61 to 1.94 Å [VO₅ square pyramid]", "O1": "1 V at 1.61 Å and 3 Cs (1 at 3.13, 1 at 3.24 and 1 at 3.28 Å)", "O2": "1 U at 1.81 Å and 3 Cs (1 at 3.24, 1 at 3.51 and 1 at 3.57 Å)", "O3": "1 U at 1.80 Å and 2 Cs at 3.06 and 3.13 Å", "O4": "1 V at 1.82 Å, 2 U at 2.34 and 2.37 Å and 1 Cs at 3.40 Å", "O5": "2 V at 1.89 and 1.94 Å (103° apart), 1 U at 2.32 Å and 1 Cs at 3.43 Å", "O6": "1 V at 1.80 Å and 2 U at 2.35 and 2.37 Å"}, "shortest_distances_of_other_pairs_Å": {"V–V": 3.0, "U–V": 3.29, "U–U": 3.88}, "lowest_mixture_of_other_formulas": [{"formula": "Cs4U2V2O13", "space_group": "Pmmn", "share_of_atoms": 0.467, "formation_energy_eV_per_atom": -2.846, "structure_is_from": "the Materials Project"}, {"formula": "CsUV3O11", "space_group": "P2_1/c", "share_of_atoms": 0.356, "formation_energy_eV_per_atom": -2.738, "structure_is_from": "the Materials Project"}, {"formula": "UO3", "space_group": "I4/mmm", "share_of_atoms": 0.178, "formation_energy_eV_per_atom": -3.24, "structure_is_from": "our own calculations"}], "energy_above_that_mixture_meV_per_atom": -66}, "measured": ["Measured at an unlisted temperature: a = 7.308 Å, b = 8.437 Å, c = 10.521 Å and β = 106.08° (Dickens et al., Journal of Materials Chemistry 2, 161, 1992; COD 7222956). The relaxed volume is 1.9% larger. In the measured cell, the relaxed fractional coordinates put every atom within 0.05 Å of its measured place.", "Measured: density 5.51 g/cm³ (margaritasite).", "Measured: volume 17.31 Å³/atom (diffraction)."], "notes_on_the_results": {"notes": ["Through its 7 O, U shares edges with 1 U and 2 V, and corners with 2 U and 2 V. Through its 5 O, V shares edges with 2 U and 1 V, and corners with 2 U. That count leaves out Cs.", "Learned potentials relaxed some other structures of this formula and put them higher, and DFT didn't calculate them, so one may still be lower.", "The relaxed crystal is itself among the listed phases, one from the Materials Project, and the Materials Project or the COD lists a sample in its space group.", "No moments survive from a start with parallel spins.", "The band gap is direct, at Γ. The conduction bands are as low at the zone-boundary point k = (0.5, 0, 0), to within 0.01 eV. Here k is in the reciprocal axes of the conventional cell.", "Its band edges weren't searched for again with spin–orbit coupling, so its gap with that may be too wide."]}, "run_times": {"relaxation_and_ground_state": ["The learned potential PET-OMat, first guess at the structure, which DFT may not use (36 atoms): 9 s on 4 vCPUs (AMD EPYC).", "r²SCAN single point, 2 runs (36 atoms): 17 s (18 k-points, spin-polarised) and 23 s (60 k-points) on 16 vCPUs (AMD EPYC).", "r²SCAN single point (36 atoms, 12 k-points): 25 s on 4 vCPUs (AMD EPYC).", "r²SCAN relaxation (36 atoms, 18 k-points, 9 steps): 1.7 min on 16 vCPUs (AMD EPYC).", "r²SCAN single point with band energies, 2 runs (36 atoms, 18 k-points): 14 s (bands at 21 k-points) and 36 s (bands at 68 k-points) on 16 vCPUs (AMD EPYC).", "r²SCAN+SOC single point with band energies (36 atoms, 12 k-points, bands at 13 k-points): 34 s on 16 vCPUs (AMD EPYC).", "Together these used 63 vCPU-minutes."]}}